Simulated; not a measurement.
{"formula": "EuZnGeS4", "space_group": "Fddd", "property": "magnetic order and moments", "units": {"net spin moment": "μB per formula unit", "spin moment of Eu": "μB"}, "notes": ["An atom's calculated moment is the spin within a sphere whose radius is about 0.4 of its shortest bond. That isn't what is measured: in an ionic crystal it leaves out part of the ion's spin, a tenth in one test. So no difference from a measured moment is worked out.", "The measured volume is a single paper's, mostly at room temperature, and other papers' can differ from it by 1 or 2%.", "A ground state's magnetic order is among collinear orders.", "A ground state's net spin moment is of the spins alone.", "A ground state's spin moment of Eu is of the spin within an atomic sphere.", "A hybrid's magnetic order is among a few collinear orders from r²SCAN's search.", "The starting structure is a measured one from the Crystallography Open Database, with 56 atoms in the primitive cell.", "Its measured Zn–S and Ge–S bonds are about equally long, so Zn and Ge are probably mixed in the real crystal. Here they are ordered.", "Each ground state has the lowest of a few collinear magnetic orders, which needn't be the real crystal's.", "A method without structure_from relaxed the crystal itself. Its time sums all of its runs on this crystal, with any search of magnetic orders. A method with structure_from starts from that ground state, whose runs its time leaves out, and so does one with relaxed_again_from, which then relaxes the crystal by its own method. Runs on elements and free atoms, which many crystals share, are mostly left out too. Machines differ, so like runs' times can differ severalfold. K-points are counted before symmetry."], "notes_on_several_methods": [{"methods": ["LDA", "BLYP", "PBE", "PBEsol", "revPBE", "RPBE", "PBE+D3", "revPBE+D3", "vdW-DF-cx", "r²SCAN", "r²SCAN+D3", "r²SCAN+D4", "r²SCAN+rVV10"], "note": "The ground state's runs didn't search the filling of the open d or f shell, so a state of lower energy, perhaps with a gap, may have been missed."}], "calculated": {"the local density approximation": [{"method": "LDA", "program": "our DFT code", "qualified_as": {"magnetic order": "undecided", "net spin moment": "in its own antiferromagnetic order"}, "values": {"magnetic order": "antiferromagnetic", "net spin moment": 0.0, "spin moment of Eu": 6.65}, "volume_above_measured_percent": -10.1, "vCPU_hours": 18, "longest_run": "Our DFT code, LDA single point with band energies (56 atoms, 105 k-points, bands at 46 k-points, spin-polarised): 9.4 min on 16 vCPUs (Intel Xeon)"}], "GGAs": [{"method": "BLYP", "program": "our DFT code", "qualified_as": {"magnetic order": "undecided", "net spin moment": "in its own antiferromagnetic order"}, "values": {"magnetic order": "antiferromagnetic", "net spin moment": 0.0, "spin moment of Eu": 6.79}, "volume_above_measured_percent": 8.4, "vCPU_hours": 19, "longest_run": "Our DFT code, BLYP single point with band energies (56 atoms, 4×4×4 k-mesh, bands at 50 k-points, spin-polarised): 5.3 min on 16 vCPUs (AMD EPYC)"}, {"method": "PBE", "program": "VASP 6.6.1", "qualified_as": {"magnetic order": "undecided", "net spin moment": "in its own antiferromagnetic order"}, "values": {"magnetic order": "antiferromagnetic", "net spin moment": 0.0, "spin moment of Eu": 6.72}, "volume_above_measured_percent": -0.1}, {"method": "PBE", "program": "our DFT code", "qualified_as": {"magnetic order": "undecided", "net spin moment": "in its own antiferromagnetic order"}, "values": {"magnetic order": "antiferromagnetic", "net spin moment": 0.0, "spin moment of Eu": 6.75}, "volume_above_measured_percent": 0.4, "vCPU_hours": 19, "longest_run": "Our DFT code, PBE single point with band energies (56 atoms, 72 k-points, bands at 50 k-points, spin-polarised): 7.5 min on 16 vCPUs (Intel Xeon)"}, {"method": "PBEsol", "program": "our DFT code", "qualified_as": {"magnetic order": "undecided", "net spin moment": "in its own antiferromagnetic order"}, "values": {"magnetic order": "antiferromagnetic", "net spin moment": 0.0, "spin moment of Eu": 6.68}, "volume_above_measured_percent": -6.5, "vCPU_hours": 19, "longest_run": "Our DFT code, PBEsol single point with band energies (56 atoms, 72 k-points, bands at 46 k-points, spin-polarised): 6.3 min on 16 vCPUs (Intel Xeon)"}, {"method": "revPBE", "program": "our DFT code", "qualified_as": {"magnetic order": "undecided", "net spin moment": "in its own antiferromagnetic order"}, "values": {"magnetic order": "antiferromagnetic", "net spin moment": 0.0, "spin moment of Eu": 6.8}, "volume_above_measured_percent": 5.0, "vCPU_hours": 20, "longest_run": "Our DFT code, revPBE single point with band energies (56 atoms, 4×4×4 k-mesh, bands at 50 k-points, spin-polarised): 7.9 min on 16 vCPUs (Intel Xeon)"}, {"method": "RPBE", "program": "our DFT code", "qualified_as": {"magnetic order": "undecided", "net spin moment": "in its own antiferromagnetic order"}, "values": {"magnetic order": "antiferromagnetic", "net spin moment": 0.0, "spin moment of Eu": 6.81}, "volume_above_measured_percent": 6.8, "vCPU_hours": 21, "longest_run": "Our DFT code, RPBE relaxation (56 atoms, 32 k-points, spin-polarised, 8 steps): 6.0 min on 16 vCPUs (AMD EPYC)"}], "GGAs with dispersion forces": [{"method": "PBE+D3", "program": "our DFT code", "qualified_as": {"magnetic order": "undecided", "net spin moment": "in its own antiferromagnetic order"}, "values": {"magnetic order": "antiferromagnetic", "net spin moment": 0.0, "spin moment of Eu": 6.7}, "volume_above_measured_percent": -5.2, "vCPU_hours": 19, "longest_run": "Our DFT code, PBE+D3 single point with band energies (56 atoms, 72 k-points, bands at 46 k-points, spin-polarised): 8.2 min on 16 vCPUs (Intel Xeon)"}, {"method": "revPBE+D3", "program": "our DFT code", "qualified_as": {"magnetic order": "undecided", "net spin moment": "in its own antiferromagnetic order"}, "values": {"magnetic order": "antiferromagnetic", "net spin moment": 0.0, "spin moment of Eu": 6.7}, "volume_above_measured_percent": -6.6, "vCPU_hours": 20, "longest_run": "Our DFT code, revPBE+D3 single point with band energies (56 atoms, 72 k-points, bands at 46 k-points, spin-polarised): 6.0 min on 16 vCPUs (Intel Xeon)"}, {"method": "vdW-DF-cx", "program": "VASP 6.6.1", "qualified_as": {"magnetic order": "undecided", "net spin moment": "in its own antiferromagnetic order"}, "values": {"magnetic order": "antiferromagnetic", "net spin moment": 0.0, "spin moment of Eu": 6.68}, "volume_above_measured_percent": -5.6}], "meta-GGAs": [{"method": "r²SCAN", "program": "our DFT code", "qualified_as": {"magnetic order": "undecided"}, "values": {"magnetic order": "ferrimagnetic", "net spin moment": 3.52, "spin moment of Eu": 6.83}, "volume_above_measured_percent": -0.9, "vCPU_hours": 179, "longest_run": "Our DFT code, r²SCAN single point (56 atoms, 3×3×3 k-mesh, spin-polarised, light settings): 2.3 h on 32 vCPUs (AMD EPYC)"}, {"method": "r²SCAN+D3", "program": "our DFT code", "qualified_as": {"magnetic order": "undecided"}, "values": {"magnetic order": "ferrimagnetic", "net spin moment": 3.52, "spin moment of Eu": 6.81}, "volume_above_measured_percent": -3.3, "vCPU_hours": 162, "longest_run": "Our DFT code, r²SCAN+D3 single point (56 atoms, 3×3×3 k-mesh, spin-polarised, light settings): 2.9 h on 16 vCPUs (Intel Xeon)"}, {"method": "r²SCAN+D4", "program": "our DFT code", "qualified_as": {"magnetic order": "undecided"}, "values": {"magnetic order": "ferrimagnetic", "net spin moment": 3.52, "spin moment of Eu": 6.82}, "volume_above_measured_percent": -2.7, "vCPU_hours": 247, "longest_run": "Our DFT code, r²SCAN+D4 single point (56 atoms, 3×3×3 k-mesh, spin-polarised, light settings): 3.4 h on 32 vCPUs (Intel Xeon)"}, {"method": "r²SCAN+rVV10", "program": "our DFT code", "qualified_as": {"magnetic order": "undecided"}, "values": {"magnetic order": "ferrimagnetic", "net spin moment": 3.52, "spin moment of Eu": 6.8}, "volume_above_measured_percent": -3.2, "vCPU_hours": 113, "longest_run": "Our DFT code, r²SCAN+rVV10 single point (56 atoms, 3×3×3 k-mesh, spin-polarised, light settings): 99 min on 32 vCPUs (AMD EPYC)"}], "hybrid functionals": [{"method": "B3LYP", "program": "our DFT code", "qualified_as": {"magnetic order": "undecided"}, "values": {"magnetic order": "ferrimagnetic", "net spin moment": 3.5, "spin moment of Eu": 6.94}, "volume_above_measured_percent": 8.4, "vCPU_hours": 371, "longest_run": "Our DFT code, r²SCAN single point (56 atoms, 3×3×3 k-mesh, spin-polarised, light settings): 2.3 h on 32 vCPUs (AMD EPYC)"}, {"method": "HSE06", "program": "our DFT code", "qualified_as": {"magnetic order": "undecided"}, "values": {"magnetic order": "ferrimagnetic", "net spin moment": 3.5, "spin moment of Eu": 6.94}, "volume_above_measured_percent": 2.3, "vCPU_hours": 288, "longest_run": "Our DFT code, r²SCAN single point (56 atoms, 3×3×3 k-mesh, spin-polarised, light settings): 2.3 h on 32 vCPUs (AMD EPYC)"}, {"method": "HSE06+D3", "program": "our DFT code", "qualified_as": {"magnetic order": "undecided"}, "values": {"magnetic order": "ferrimagnetic", "net spin moment": 3.5, "spin moment of Eu": 6.91}, "volume_above_measured_percent": -4.3, "vCPU_hours": 217, "longest_run": "Our DFT code, r²SCAN+rVV10 single point (56 atoms, 3×3×3 k-mesh, spin-polarised, light settings): 99 min on 32 vCPUs (AMD EPYC)"}, {"method": "HSEsol", "program": "our DFT code", "qualified_as": {"magnetic order": "undecided"}, "values": {"magnetic order": "ferrimagnetic", "net spin moment": 3.5, "spin moment of Eu": 6.92}, "volume_above_measured_percent": -2.5, "vCPU_hours": 560, "longest_run": "Our DFT code, HSEsol relaxation (56 atoms, 4 k-points, spin-polarised, 9 steps): 2.8 h on 32 vCPUs (Intel Xeon)"}, {"method": "PBE0", "program": "our DFT code", "qualified_as": {"magnetic order": "undecided"}, "values": {"magnetic order": "ferrimagnetic", "net spin moment": 3.5, "spin moment of Eu": 6.93}, "volume_above_measured_percent": 2.1, "vCPU_hours": 267, "longest_run": "Our DFT code, r²SCAN single point (56 atoms, 3×3×3 k-mesh, spin-polarised, light settings): 2.3 h on 32 vCPUs (AMD EPYC)"}, {"method": "r²SCAN0", "program": "our DFT code", "qualified_as": {"magnetic order": "undecided"}, "values": {"magnetic order": "ferrimagnetic", "net spin moment": 3.5, "spin moment of Eu": 6.95}, "volume_above_measured_percent": 1.1, "vCPU_hours": 274, "longest_run": "Our DFT code, r²SCAN single point (56 atoms, 3×3×3 k-mesh, spin-polarised, light settings): 2.3 h on 32 vCPUs (AMD EPYC)"}, {"method": "r²SCANh", "program": "our DFT code", "qualified_as": {"magnetic order": "undecided"}, "values": {"magnetic order": "ferrimagnetic", "net spin moment": 3.5, "spin moment of Eu": 6.91}, "volume_above_measured_percent": 0.3, "vCPU_hours": 310, "longest_run": "Our DFT code, r²SCAN single point (56 atoms, 3×3×3 k-mesh, spin-polarised, light settings): 2.3 h on 32 vCPUs (AMD EPYC)"}]}, "without_a_value": [{"methods": ["SCAN in VASP"], "why": "Our set-up doesn't run it."}, {"methods": ["AM05 in VASP", "BEEF-vdW in VASP", "vdW-DF2 in VASP", "rev-vdW-DF2 in VASP", "optB86b-vdW in VASP", "optB88-vdW in VASP", "vdW-DF3-opt2 in VASP", "rVV10 in VASP", "LAK in VASP", "PBEsol in VASP", "r²SCAN in VASP", "r²SCAN in ABINIT"], "why": "It gave no result. It was stopped before it finished."}, {"methods": ["revTPSS in VASP"], "why": "Our set-up doesn't run it."}, {"methods": ["MS2 in VASP"], "why": "Our set-up doesn't run it."}, {"methods": ["r²SCAN-L in VASP"], "why": "Our set-up doesn't run it."}, {"methods": ["OFR2 in VASP"], "why": "Our set-up doesn't run it."}, {"methods": ["linear response for U and V", "linear response for U and V in r²SCAN"], "why": "Our set-up doesn't run it: Linear response is set up here to give a U to the d shells of Sc to Cu, Y to Ag and Hf to Au, and this crystal has none of those."}]}